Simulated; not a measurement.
{"formula": "FePd4Ag", "space_group": "Pmmm", "property": "orbital make-up of the electronic states", "method": {"name": "r²SCAN, with Löwdin's projections of the states", "program": "our DFT code", "known_error": "In our tests on 61 crystals, our DFT code and VASP agreed within 0.05 eV on a centre and 1 point on a share nine times in ten, but another choice of orbitals often changes a share by 10 to 60% of itself, and typically moves a centre by 0.1 eV, or by 0.3 for an early metal's d and 0.7 for a metal's p."}, "notes": ["Our DFT code projects the states on free atoms' orbitals, made orthogonal by Löwdin's method, and our own script averages over energy, so counts and shares are approximate.", "A shell's centre is the mean energy of the middle 80% of its filled states, over all its element's atoms, and its marks are the means around their 10% and 90% points. Its count includes its share of the bonds, so a formally empty shell has one too.", "Energies are from the Fermi level, and states are counted down to −12 eV. A shell may have gaps between its marks, so its centre is a mean and needn't be a level. Weight in a distant band can pull a mark far out, and the centre too.", "Densities of states are of both spins, and are converged to about 5%, except beside narrow peaks and in dips. Those at the Fermi level are averaged over about 0.1 eV, so beside a steep edge they take in its tail.", "The rest of the states lies in shells that aren't named, such as most elements' outer s, or in no orbital, as between the atoms. Most metals' empty p shells aren't projected on, so their neighbours' counts and shares take in part of that weight.", "The remaining notes are on the crystal's structure and ground state.", "r²SCAN puts the magnetic metals Cr, Fe and Co too low in energy beside many of their compounds, so one that has been made can seem unstable, most of all where that element is among its competing phases.", "r²SCAN can give a metal moments that are too large, or that the real one lacks, and can choose the wrong order."], "structure": {"cell": {"a": 2.794, "b": 3.81, "c": 8.423}, "sites": [["Fe", "1a", 0, 0, 0], ["Pd", "2q", 0, 0, 0.3236], ["Pd", "2t", 0.5, 0.5, 0.1566], ["Ag", "1h", 0.5, 0.5, 0.5]], "relaxed_in": "r²SCAN", "starting_structure": "a calculated one from the Alexandria database"}, "values": {"filled_shells": {"Fe 3d": {"electrons_per_atom": 6.4, "centre_eV": -3.81, "lower_mark_eV": -5.3, "upper_mark_eV": -1.1}, "Pd 4d": {"electrons_per_atom": 9.4, "centre_eV": -2.57, "lower_mark_eV": -4.8, "upper_mark_eV": -0.7}, "Ag 4d": {"electrons_per_atom": 9.8, "centre_eV": -4.39, "lower_mark_eV": -5.5, "upper_mark_eV": -2.2}}, "states_at_the_fermi_level_per_eV_per_atom": 0.5, "mean_states_per_eV_per_atom_in_ranges_from_the_fermi_level": {"−1.5 to 0 eV": 1.35, "−0.3 to 0 eV": 0.6, "0 to 0.3 eV": 0.51, "0 to 1.5 eV": 0.63}, "shares_at_the_fermi_level_percent": {"Pd 4d": 47, "Fe 3d": 28, "Ag 4d": 2, "the rest": 23}, "states_at_the_fermi_level_per_eV_per_atom_of_its_element": {"Fe 3d": 0.83, "Pd 4d": 0.35, "Ag 4d": 0.073}}, "ground_state": {"method": "r²SCAN", "program": "our DFT code", "energy_above_hull_meV_per_atom": 43, "magnetic_order": "ferromagnetic"}, "notes_on_the_results": {"notes": ["Within 1.5 eV of the Fermi level the density of states, per eV and atom and averaged over about 0.1 eV, is highest (1.82) at −0.60 eV. Within 1.5 eV of the Fermi level it is lowest (0.49) at the upper end of that range."]}, "run_times": {"this_property": ["Our DFT code, r²SCAN single point with density of states (6 atoms, 585 k-points, 3,128-point k-mesh for the density of states, spin-polarised): 40 s on 16 vCPUs (AMD EPYC)."]}}